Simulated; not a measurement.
{"molecule": "Mo(CO)4(NH3)", "what": "The cross section and rate for the ionisation of amminetetracarbonylmolybdenum by electrons, with its polarisability, in the gas", "formula": "C4H3MoNO4", "ligands": {"CO": "carbonyl", "NH3": "ammine"}, "about": "Each species is calculated as one molecule in vacuum, in its lowest form found. Molecules are chosen to fill series, and some have never been made.", "series": ["The ions of M(CO)4(NH3), in the gas", "The ions of Mo(CO)4L (L neutral), in the gas", "The ions of Mo(CO)ₙ(NH3), in the gas"], "method": {"structure": "The lowest form found of the neutral, a singlet, from starts that the learned potential OrbMol-v2 proposed. It was relaxed in ωB97X-D3(BJ), in PySCF.", "cross_section": "The binary-encounter-Bethe (BEB) model of Kim and Rudd (Phys. Rev. A 50, 3954), a formula with no fitted constant, on the binding and kinetic energies of Hartree–Fock orbitals from PySCF 2.15.1. Those are in def2-TZVP. The level with the largest share (100%) of the orbital that ωB97X-D3(BJ)'s ion lacks is moved to ωB97M-V's vertical ionisation energy, as is any that lies above that, and the others keep Hartree–Fock's energies, which are often too deep. The rates depend strongly on those levels, so they're rougher than the peak. It's the total over all the ions that a collision gives, but leaves out excitation followed by autoionisation. Orbitals of like energies are listed together. Atoms beyond Ne have that basis uncontracted, and SBKJC core potentials, after Huo and Kim (Chem. Phys. Lett. 319, 576). Ionisation from those cores is left out.", "on_G₀W₀'s_levels": "The same sum, on ωB97X-D3(BJ)'s orbitals in that basis, with their binding energies from PySCF's G₀W₀ (density-fitted, by analytic continuation), and with no level moved. Each estimates a band of the photoelectron spectrum, without spin–orbit coupling, though beyond about 20 eV a real band often breaks up into satellites. Levels that DFT puts deeper than 40 eV only keep DFT's energies, and are marked so. A level's make-up is Löwdin's, in the free atoms' orbitals.", "dipole_and_polarisability": "ωB97M-V without its VV10 term, in PySCF, with all electrons in x2c-TZVPPall and diffuse functions. The polarisability is the electronic part alone, from the dipole in small static fields."}, "checks_against_measurements": ["On 1 measured peak cross section of a transition metal's compound, BEB on Hartree–Fock's levels is off by 0.30 Å² (2.0%), but that is too few to judge. BEB on G₀W₀'s levels is off by 9.7%.", "The rates, and the cross sections away from the peak, aren't checked.", "On 23 measured first photoelectron bands of transition metals' compounds (mostly closed shells), G₀W₀ is off by a mean of 0.25 eV (2.6%) and at most 0.7 eV, which passes the limit of 5% that was set beforehand. Their deeper levels aren't checked.", "On 16 measured polarisabilities (of hydrides, halides, three metallocenes and OsO4), ωB97M-V is off by a mean of 0.31 Å³ (3.6%), which passes the limit of 6% that was set beforehand, as do its trends. It had no case like this one, so this counts as unchecked."], "vertical_ionisation_energy_eV": {"ωB97M-V": 7.38, "PBE0-D3(BJ)": 7.64, "r²SCAN-D4": 7.74, "B2GP-PLYP-D3(BJ)": 7.79}, "Hartree–Fock_orbitals_[binding_eV,kinetic_eV,electrons]": [[8.0, 45.3, 4, "moved to the ionisation energy"], [8.3, 45.3, 2], [14.7, 46.3, 2], [15.3, 53.1, 2], [15.8, 53.3, 4], [16.3, 50.8, 6], [16.5, 49.9, 2], [17.1, 51.1, 8], [18.0, 48.6, 2], [19.5, 36.2, 4], [20.7, 67.6, 4], [21.6, 67.0, 4], [33.5, 49.3, 2], [39.4, 76.6, 4], [40.6, 77.3, 4], [49.4, 49.0, 6], [80.5, 32.5, 2], [308.9, 436.2, 8], [425.4, 601.9, 2], [561.1, 794.4, 8]], "BEB_cross_section_Å²": {"8 eV": 0.259, "10 eV": 1.43, "12 eV": 2.53, "15 eV": 3.86, "20 eV": 6.87, "30 eV": 12.6, "50 eV": 17.8, "70 eV": 19.4, "100 eV": 19.4, "200 eV": 16.2, "500 eV": 9.91, "1000 eV": 6.12}, "its_peak": {"eV": 84, "Å²": 19.6}, "BEB_rate_coefficient_for_Maxwellian_electrons_m³_per_s": {"kT = 2 eV": {"value": 1.4e-15, "with_the_methods'_highest_and_lowest_ionisation_energies": [1.1e-15, 1.4e-15]}, "kT = 3 eV": {"value": 7e-15, "with_the_methods'_highest_and_lowest_ionisation_energies": [6e-15, 7e-15]}, "kT = 5 eV": {"value": 3.2e-14, "with_the_methods'_highest_and_lowest_ionisation_energies": [2.9e-14, 3.2e-14]}, "kT = 10 eV": {"value": 1.4e-13, "with_the_methods'_highest_and_lowest_ionisation_energies": [1.3e-13, 1.4e-13]}}, "on_G₀W₀'s_levels": {"G₀W₀_levels_[binding_eV,kinetic_eV,electrons,make-up]": [[7.4, 48.1, 4, "64% Mo 4d, 22% O 2p"], [7.7, 48.1, 2, "65% Mo 4d, 23% O 2p"], [13.0, 48.7, 2, "57% N 2p"], [13.1, 53.7, 2, "38% C 2s, 30% O 2p"], [13.8, 54.5, 2, "40% O 2p, 20% C 2p"], [14.2, 52.6, 6, "51% O 2p, 24% C 2p"], [14.5, 51.1, 4, "57% O 2p, 32% C 2p"], [15.3, 51.9, 10, "58% O 2p, 29% C 2p"], [17.5, 68.2, 2, "49% O 2p, 21% C 2s"], [18.1, 51.8, 4, "33% N 2p, 24% O 2p"], [18.3, 68.7, 2, "54% O 2p, 20% O 2s"], [18.5, 38.9, 2, "62% N 2p, 29% H 1s"], [18.5, 61.2, 2, "37% O 2p, 26% C 2s"], [29.6, 50.2, 2, "60% N 2s, 35% H 1s"], [33.0, 77.8, 4, "58% O 2s"], [34.0, 78.5, 4, "58% O 2s"], [44.1, 49.3, 6, "96% Mo 4p", "DFT's"], [71.0, 32.9, 2, "93% Mo 4s", "DFT's"], [282.2, 435.4, 8, "99% C 1s", "DFT's"], [394.1, 601.4, 2, "100% N 1s", "DFT's"], [524.4, 793.7, 8, "100% O 1s", "DFT's"]], "BEB_cross_section_Å²": {"8 eV": 0.28, "10 eV": 1.49, "12 eV": 2.58, "15 eV": 4.27, "20 eV": 8.61, "30 eV": 15.2, "50 eV": 20.9, "70 eV": 22.5, "100 eV": 22.4, "200 eV": 18.5, "500 eV": 11.2, "1000 eV": 6.9}, "its_peak": {"eV": 82, "Å²": 22.7}, "BEB_rate_coefficient_for_Maxwellian_electrons_m³_per_s": {"kT = 2 eV": 1.5e-15, "kT = 3 eV": 7.8e-15, "kT = 5 eV": 3.7e-14, "kT = 10 eV": 1.6e-13}, "agreement": "Its first level, at 7.38 eV, is within 1% of ωB97M-V's vertical ionisation energy without its spin–orbit shift. Its peak is 16% above that on Hartree–Fock's levels, and its rate at kT = 3 eV is 11% above theirs."}, "in_ωB97M-V": {"dipole_moment_D": 7.86, "mean_polarisability_Å³": 17.9}, "atoms_in_ωB97X-D3(BJ)_Å": "Mo 0.000 0.000 0.000; C -0.810 1.835 -0.386; O -1.370 2.807 -0.622; C 0.567 -1.935 0.325; O 0.770 -3.053 0.481; C -1.694 -0.473 0.770; O -2.713 -0.754 1.245; C -0.716 -0.589 -1.730; O -1.136 -0.936 -2.747; N 1.241 0.791 1.810; H 1.500 1.771 1.769; H 0.604 0.686 2.595; H 2.075 0.259 2.035", "run_times": ["ωB97X-D3(BJ) relaxations of a neutral species, with its vibrations, and its single points in four functionals and with spin–orbit coupling, and its ions at that structure, its Hartree–Fock orbitals and its dipole in small fields, in PySCF (13 atoms): 1,595 s on 8 vCPUs (AMD EPYC).", "ωB97X-D3(BJ) single points of a neutral and its cation, with the neutral's Hartree–Fock orbitals and G0W0 levels, in PySCF (13 atoms): 176 s on 8 vCPUs (AMD EPYC)."]}